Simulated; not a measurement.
{"formula": "RbH5P2O8", "space_group": "C2/c", "property": "band gap under pressure", "method": {"name": "r²SCAN, from cells of slightly less and more volume with the shape and atoms relaxed, at 0 K", "program": "dft", "known_error": "In our tests of r²SCAN on nine mostly stiff crystals without moments, the gap's dE/d ln V was on average 1.0 eV from the measured one and its dE/dP 7 meV per GPa, though a soft crystal's error per GPa can be many times that."}, "notes": ["The remaining notes are on the crystal's structure and ground state.", "The gap in r²SCAN is typically 20 to 30% too narrow, by our tests."], "caution": "Some of these results are doubtful; see the notes after them.", "structure": {"cell": {"a": 10.263, "b": 7.778, "c": 9.578, "beta": 102.03}, "sites": [["Rb", "4a", 0, 0, 0], ["H", "4e", 0, 0.304, 0.25], ["H", "8f", 0.1574, 0.4599, 0.4804], ["H", "8f", 0.181, 0.2619, 0.8209], ["P", "8f", 0.1822, 0.4469, 0.1981], ["O", "8f", 0.0819, 0.2994, 0.1777], ["O", "8f", 0.1497, 0.4153, 0.5766], ["O", "8f", 0.179, 0.1311, 0.8136], ["O", "8f", 0.1897, 0.4573, 0.8368]], "relaxed_in": "r²SCAN", "starting_structure": "a calculated one from the Materials Project"}, "values": {"gap_slope_with_pressure_meV_per_GPa": 176, "gap_slope_with_log_volume_eV": -3.23, "least_direct_gap_slope_with_log_volume_eV": -3.56, "hydrostatic_bulk_modulus_GPa": 18.3}, "ground_state": {"method": "r²SCAN", "program": "dft", "energy_above_hull_meV_per_atom": 0, "band_gap_eV": 6.48, "magnetic_order": "none"}, "notes_on_the_results": {"notes": ["With 2% less and more volume (steps of 0.02 in ln V), and the shape and atoms relaxed, the pressure changes by +0.38 and −0.35 GPa, which is a bulk modulus of 18.3 GPa. Each 1% of volume changes a by 0.41%, b by 0.37% and c by 0.17%, and the angles too.", "The r²SCAN gap changes by +65 meV when squeezed and by −64 meV when stretched, so dE/d ln V is −3.23 eV and dE/dP is 176.0 meV per GPa.", "The least direct gap changes by +72 meV when squeezed and by −70 meV when stretched, so its dE/d ln V is −3.56 eV and its dE/dP is 194.2 meV per GPa.", "Its elastic constants didn't settle whether the structure is mechanically stable, and these results are for it with its symmetry kept."]}, "run_times": {"this_property": ["r²SCAN relaxation in a fixed cell, 9 runs (32 atoms, 108 k-points): from 15 s (2 steps) to 66 s (8 steps) on 16 vCPUs (AMD EPYC), summing to 4.3 min.", "r²SCAN single point with band energies, 3 runs (32 atoms, 30 k-points): from 11 s (bands at 35 k-points) to 15 s (bands at 36 k-points) on 16 vCPUs (AMD EPYC), summing to 40 s.", "Together these used 79 vCPU-minutes."]}}